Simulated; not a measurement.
{"formula": "Ba2Zn2Al3", "space_group": "C2/m", "property": "relaxed structure and formation energy", "method": {"name": "r²SCAN", "program": "dft", "known_error": "On alloys and other crystals with few anions or none in our tests, it missed measured formation enthalpies by 0.05 eV per atom and volumes by 1.5% on average. Its competing phases and elements may have used any of our builds. Put on one zero, their energies agreed within 0.13 meV per atom in nine of ten, but about one magnetic run in fifty ended in another state."}, "notes": ["A learned potential took the relaxation's first steps, and DFT finished it. No distortion of lower symmetry was looked for, except any that an order of spins or orbitals brings, so the crystal may be unstable against one.", "The hull is built from a list of measured and predicted phases of these elements, in the same method. Most of those were relaxed by a learned potential and then loosely by DFT, which in a few left the potential's cell as it was.", "The states at the Fermi level are averaged over about 0.1 eV.", "A label such as Al1 counts that element's sites, in the structure's order.", "The formation energy is relative to bcc Ba, hcp Zn and fcc Al.", "Our list of phases has no other structure of this formula, so none was compared."], "structure": {"cell": {"a": 12.742, "b": 4.347, "c": 7.185, "beta": 100.79}, "sites": [["Ba", "4i", 0.3221, 0, 0.2697], ["Zn", "4i", 0.4196, 0, 0.8154], ["Al", "2a", 0, 0, 0], ["Al", "4i", 0.0606, 0, 0.3694]], "relaxed_in": "r²SCAN", "before_relaxation": {"source": "a calculated one from the Alexandria database", "space_group": "C2/m", "cell": {"a": 12.796, "b": 4.383, "c": 7.164, "beta": 100.11}, "sites": [["Ba", "4i", 0.3237, 0, 0.2681], ["Zn", "4i", 0.4144, 0, 0.8133], ["Al", "2a", 0, 0, 0], ["Al", "4i", 0.063, 0, 0.3721]]}}, "values": {"formation_energy_eV_per_atom": -0.225, "energy_above_hull_meV_per_atom": 63, "cohesive_energy_eV_per_atom": 2.77, "band_gap_eV": 0.0, "states_at_fermi_level_per_eV_per_atom": 0.59, "unenhanced_sommerfeld_coefficient_mJ_per_K2_per_mol_of_atoms": 1.39, "density_g_per_cm3": 4.13, "volume_Å3_per_atom": 27.92, "magnetic_order": "none", "dimensions_of_bonding": 3, "is_polar": false, "nearest_neighbours_Å": {"Zn–Al": 2.58, "Al–Al": 2.62, "Ba–Zn": 3.46}, "neighbours": {"Ba": "5 Zn at 3.46 to 3.88 Å, 8 Al at 3.50 to 4.20 Å and 2 Ba at 4.35 Å", "Zn": "4 Al (2 at 2.58 and 2 at 2.65 Å), 1 Zn at 3.03 Å and 5 Ba at 3.46 to 3.88 Å", "Al1": "2 Al at 2.62 Å, 4 Zn at 2.65 Å and 4 Ba at 3.91 Å", "Al2": "2 Zn at 2.58 Å, 2 Al at 2.62 and 2.64 Å and 5 Ba (2 at 3.50, 1 at 3.54 and 2 at 3.70 Å)"}, "lowest_mixture_of_other_formulas": [{"formula": "Ba7Al10", "space_group": "R-3m", "share_of_atoms": 0.455, "formation_energy_eV_per_atom": -0.299, "structure_is_from": "the Materials Project"}, {"formula": "Ba2Zn9Al", "space_group": "C2", "share_of_atoms": 0.321, "formation_energy_eV_per_atom": -0.272, "structure_is_from": "our own calculations"}, {"formula": "BaZnAl3", "space_group": "I4mm", "share_of_atoms": 0.223, "formation_energy_eV_per_atom": -0.29, "structure_is_by_analogy": true}], "energy_above_that_mixture_meV_per_atom": 63}, "notes_on_the_results": {"notes": ["No moments survive from a start with parallel spins."]}, "run_times": {"relaxation_and_ground_state": ["The learned potential PET-MAD, first guess at the structure, which DFT may not use (7 atoms): 12 s on 4 vCPUs (AMD EPYC).", "r²SCAN single point, 3 runs (7 atoms): from 13 s (192 k-points, spin-polarised, light settings) to 17 s (60 k-points, spin-polarised) on 4 vCPUs, summing to 43 s.", "r²SCAN single point (7 atoms, 560 k-points): 8 s on 16 vCPUs (AMD EPYC).", "r²SCAN relaxation (7 atoms, 200 k-points, 6 steps): 8 s on 16 vCPUs (AMD EPYC).", "r²SCAN single point with band energies (7 atoms, 240 k-points, bands at 320 k-points): 5 s on 16 vCPUs (AMD EPYC).", "Together these used 9.3 vCPU-minutes."]}}